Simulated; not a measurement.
{"formula": "CaZrO3", "space_group": "Pm-3m", "property": "relaxed structure and ground state", "method": {"name": "rev-vdW-DF2", "program": "VASP 6.6.1", "in_general": "The crystal is relaxed with density functional theory in VASP, a plane-wave PAW code, using rev-vdW-DF2, a nonlocal van der Waals functional, with spin. DFT starts from a learned potential's guess (PET-MAD or PET-OMat) where that lies near the starting structure, and from the starting structure too where the guess goes far. A few collinear magnetic orders are tried wherever a moment survives, and the relaxation keeps the starting symmetry unless such an order lowers it. All this is at 0 K, for perfectly ordered crystals, without zero-point energy, spin–orbit coupling or a Hubbard U. VASP gives the energies, forces and stresses, and our own optimiser moves the atoms and the cell, with the stress corrected for the finite cutoff."}, "structure": {"cell": {"a": 4.117}, "sites": [["Ca", "1a", 0, 0, 0], ["Zr", "1b", 0.5, 0.5, 0.5], ["O", "3c", 0, 0.5, 0.5]], "relaxed_in": "rev-vdW-DF2", "starting_structure": "a calculated one from the Materials Project", "before_relaxation": {"space_group": "Pm-3m", "cell": {"a": 4.137}, "sites": [["Ca", "1a", 0, 0, 0], ["Zr", "1b", 0.5, 0.5, 0.5], ["O", "3c", 0, 0.5, 0.5]]}}, "values": {"volume_Å3_per_atom": 13.95, "density_g_per_cm3": 4.27, "formation_energy_eV_per_atom": -3.31, "band_gap_eV": 3.34, "least_direct_gap_eV": 3.65, "magnetic_order": "none"}, "notes_on_the_results": {"notes": ["Relaxed CaZrO₃: space group Pm-3m, 5 atoms in the primitive cell, 13.95 Å³ per atom, 4.27 g/cm³", "Neighbours: Ca has 12 O at 2.91 Å [CaO₁₂ cuboctahedron]. Zr has 6 O at 2.06 Å [ZrO₆ octahedron]. O has 2 Zr at 2.06 Å (180° apart) and 4 Ca at 2.91 Å. The shortest Ca–Zr distance is 3.57 Å.", "Formation energy: −3.310 eV per atom, from fcc Ca (space group Fm-3m), hcp Zr (space group P6_3/mmc) and O₂ molecules.", "Magnetism: no moments survive from a start with parallel spins.", "Band gap (rev-vdW-DF2): 3.34 eV, indirect, from R to Γ. The least direct gap is 3.65 eV, at Γ."], "on_the_method": {"caveats": ["At room temperature the crystal is orthorhombic, so a measurement may be of that form and not of this one."]}}, "run_times": {"this_calculation": ["The learned potential PET-MAD, first guess at the structure, which DFT may not use (5 atoms): 21 s on 4 vCPUs (AMD EPYC).", "VASP, rev-vdW-DF2 single point, 2 runs (5 atoms): 17 s (5×5×5 k-mesh, spin-polarised, light settings) and 20 s (7×7×7 k-mesh) on 16 vCPUs (Intel Xeon).", "The learned potential PET-OMat, finite-difference Hessian to precondition DFT's relaxation (5 atoms): 8 s on 4 vCPUs (Intel Xeon).", "VASP, rev-vdW-DF2 relaxation (5 atoms, 5×5×5 k-mesh, 3 steps): 30 s on 16 vCPUs (AMD EPYC).", "VASP, rev-vdW-DF2 single point with band energies (5 atoms, 128 k-points, bands at 53 k-points): 23 s on 16 vCPUs (AMD EPYC).", "Together these used 26 vCPU-minutes."]}}